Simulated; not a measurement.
{"fragment": "Rh(CH2CHCH)", "formula": "RhC3H4", "face": "Rh(100)", "about": "Part of a network of reactions for the thermal atomic layer deposition of Rh on itself. The slab was cut from the crystal at rev-vdW-DF2's lattice (a = 3.811 Å), and is 7.6 Å thick, with its lowest 60% of atoms held. In rev-vdW-DF2 its surface energy is 14% above that of the lowest face that was tried, (111). In rev-vdW-DF2's tests of this slab with Cl, CO and an adatom, a finer k-mesh than the energies' moved an energy of adsorption by up to 0.01 eV (0.6%), a wider cell (where the site was the same) by 0.007 eV (0.4%), and more held layers by 0.02 eV (1.1%), where the percentages are of those energies' mean size.", "method": "Plane-wave PAW DFT. rev-vdW-DF2 made the structures and vibrations, from starts that learned potentials proposed, and r²SCAN+rVV10, optB88-vdW and RPBE are single points on those structures. optB88-vdW is close kin to rev-vdW-DF2, so their agreement shows little, and RPBE has no dispersion, so it binds large fragments too weakly. A star marks what is adsorbed. Each fragment is alone in its cell on a clean face, where a film that grows is crowded and rough. Energies are electronic, with no zero-point energy unless they say so. The slab is Rh80, with its lowest 48 atoms held, in a cell of 1.16 nm² by 25 Å, with a dipole correction. Its k-mesh is 2×2 shifted for structures and 3×3 for energies, which are extrapolated from a Gaussian smearing of 0.2 eV. Each energy had a search for lower electronic states. rev-vdW-DF2's also tested for a magnet, and the other methods have spin only where it found one. Free molecules and solids were relaxed in rev-vdW-DF2 too, in cells and meshes of their own, and each method has one cutoff for them and the slab. Atoms count as bonded within 1.22 times the sum of their covalent radii plus 0.1 Å, and hollows of different stacking aren't told apart. Wavenumbers are with the slab held still, so by the reduced mass the stretch of a bond to one of its atoms is too low, by up to about half where that atom is much the lighter.", "search": "The learned potential PET-MAD relaxed 112 starts, which were made by docking it at random sites. It then tried 64 changes to the lowest. Another learned potential relaxed 144 more starts. DFT relaxed 5 of the proposed structures.", "known_errors": ["Against 9 binding energies of H, O and small molecules on Ru, Rh and Ir, derived from measurements, the mean absolute error was 0.33 eV (29% of the mean size) in rev-vdW-DF2, 0.49 (43%) in r²SCAN+rVV10, 0.33 (29%) in optB88-vdW and 0.29 (25%) in RPBE. In rev-vdW-DF2, all of them were too strong. RPBE's error is mostly that of NH₃ and two alkanes, which it binds too weakly or not at all. In rev-vdW-DF2, 7 differences between them of over 0.2 eV (0.61 on average) were 25% off, and 100% had the right sign. So rev-vdW-DF2 missed our pass mark (0.2 eV and 25%, with differences under 50% off and 85% right in sign). Trends between faces are barely tested. No measured case had a halogen, a precursor or a large ligand, or was on Mo or a compound.", "In all 26 whole reactions that were checked against tabulated enthalpies (of metal halides, carbonyls and RuO₄), all four methods put the way from the gaseous precursor to the film too far uphill, by a mean 1.6 to 1.9 eV a molecule (47% to 57% of the mean size). Their spread doesn't show this error, and how it's shared among the steps is unknown.", "A random 75 early fragments were searched again, about three times as hard and from another seed. In rev-vdW-DF2 that found a state over 0.1 eV lower (3% of a mean formation energy) in 6 of them, by at most 0.8 eV. The larger ones among them had had about 50 to 65 starts on PET-MAD, where later ones have 112."], "first_starts_that_became_something_else_on_PET-MAD": {"Rh(CH2CCH)* + H*": 1, "Rh* + CH2CCH* + H*": 1, "RhH(CH2CHC)*": 1}, "formation_energy_eV": {"reaction": "Rh(solid) + 3 CH4(g) → Rh(CH2CHCH)* + 4 H2(g)", "rev-vdW-DF2": 2.83, "r²SCAN+rVV10": 2.99, "optB88-vdW": 2.81, "RPBE": 3.79, "range": "0.98 eV, 32% of their mean size (0.18 eV without RPBE)", "signs": "agree"}, "in_rev-vdW-DF2": {"bonded": "Rh to 4 Rh; C to 2 Rh", "bonds_to_the_slab_Å": {"Rh1–Rh(s)": [2.54, 2.55, 2.59, 2.61], "C2–Rh(s)": [2.04, 2.05]}, "own_bonds_Å": {"C2–H3": 1.1, "Rh1–C4": 2.23, "C2–C4": 1.47, "C4–H5": 1.1, "Rh1–C6": 2.13, "C4–C6": 1.42, "C6–H7": 1.1, "C6–H8": 1.09}, "bader_charge_e": -0.12, "bader_charges_e": {"Rh1": 0.12, "C2": -0.23, "H3": 0.04, "C4": -0.06, "H5": 0.05, "C6": -0.12, "H7": 0.05, "H8": 0.04}, "work_function_eV": {"clean": 5.37, "with_it": 4.78}, "d_band_centre_of_the_bonded_atoms_when_clean_eV": -1.69, "largest_move_of_a_slab_atom_Å": 0.15, "wavenumbers_cm-1": "74 109 138 164 198 257 355 392 448 567 661 718 867 893 917 1053 1127 1184 1333 1432 2909 2966 2997 3083", "poses_and_their_eV_above_it_on_the_structures_mesh": [["Rh to 4 Rh; C to 2 Rh", 0.0], ["Rh to 4 Rh; C to 1 Rh (×3)", 0.02], ["Rh to 4 Rh; C to 1 Rh (×2); C to 2 Rh", 0.04], ["Rh to 4 Rh; C to 2 Rh; C to 1 Rh (×2)", 0.26], ["Rh to 4 Rh; C to 1 Rh; C to 2 Rh; H to 1 Rh", 0.3]], "structure_Å": "Rh1 0.00 0.00 1.74; C2 2.61 1.45 1.67; H3 2.64 2.42 2.20; C4 2.08 0.34 2.48; H5 2.59 -0.63 2.40; C6 1.10 0.50 3.49; H7 0.78 1.51 3.79; H8 0.97 -0.28 4.25; Rh(s) -1.42 1.35 0.05; Rh(s) -1.45 -1.36 0.05; Rh(s) 1.29 1.46 0.10; Rh(s) 1.25 -1.40 0.02; Rh(s) 3.93 1.34 0.12"}, "run_times": ["a search for a fragment's poses with the learned potential PET-MAD (88 atoms): 777 s on 16 vCPUs (Intel Xeon).", "relaxations with a learned potential, and not DFT (88 atoms): 30 s on one shared H100.", "rev-vdW-DF2 relaxation of a slab, 6 runs (80 to 88 atoms): 67 to 587 s each on 16 vCPUs (AMD EPYC, Intel Xeon).", "rev-vdW-DF2 single point on a slab, with a search for lower electronic states, 4 runs (80 to 88 atoms): 36 to 577 s each on 16 vCPUs (AMD EPYC).", "r²SCAN+rVV10 single point on a slab, with a search for lower electronic states, 2 runs (80 to 88 atoms): 157 to 564 s each on 16 vCPUs (AMD EPYC, Intel Xeon).", "optB88-vdW single point on a slab, with a search for lower electronic states, 2 runs (80 to 88 atoms): 72 to 129 s each on 16 vCPUs (AMD EPYC, Intel Xeon).", "RPBE single point on a slab, with a search for lower electronic states, 2 runs (80 to 88 atoms): 77 to 153 s each on 16 vCPUs (AMD EPYC, Intel Xeon).", "rev-vdW-DF2 force constants of an adsorbate by finite differences in the DFT code, 2 runs (88 atoms): 465 to 932 s each on 16 vCPUs (AMD EPYC, Intel Xeon)."]}